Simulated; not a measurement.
{"formula": "C11H8IN3O2", "space_group": "P-1", "property": "relaxed structure and formation energy", "method": {"name": "r²SCAN+rVV10", "program": "dft", "known_error": "On molecular and organic crystals with hydrogen in our tests, none with a Hubbard U, it put 14 formation energies 0.1 eV per atom below their measured enthalpies, and made volumes 5% too small, on average. Its competing phases and elements may have used any of our builds. Put on one zero, their energies agreed within 0.13 meV per atom in nine of ten, but about one magnetic run in fifty ended in another state."}, "notes": ["The values with spin–orbit coupling rest on a further run, with no atom moved. All the others leave it out.", "The hull is built from a list of measured and predicted phases of these elements, in the same method. Most of those were relaxed by a learned potential and then loosely by DFT, which in a few left the potential's cell as it was.", "The formation energy leaves out zero-point energy, which matters with so much hydrogen, and in our tests those of compounds rich in N–H bonds lay 0.06 to 0.19 eV per atom below their measured enthalpies.", "The cohesive energy is relative to free atoms, and not to free molecules.", "An organic compound can lie far above the hull and still keep, since its bonds change only over high barriers.", "The groups are judged by their atoms' distances, and leave out bonds to metals.", "A label such as C1 counts that element's sites, in the structure's order.", "The formation energy is relative to graphite, H₂ molecules, O₂ molecules, N₂ molecules and solid I₂.", "Our list of phases has no other structure of this formula, so none was compared.", "In a crystal of molecules, the gap in r²SCAN+rVV10 was typically 35 to 45% narrower than by G₀W₀ in our tests."], "structure": {"cell": {"a": 6.695, "b": 7.887, "c": 10.979, "alpha": 83.86, "beta": 78.02, "gamma": 85.41}, "sites": [["C", "2i", 0.0058, 0.0263, 0.2808], ["C", "2i", 0.0226, 0.626, 0.1311], ["C", "2i", 0.0267, 0.7744, 0.0486], ["C", "2i", 0.0941, 0.1901, 0.5512], ["C", "2i", 0.1097, 0.7468, 0.439], ["C", "2i", 0.1464, 0.0502, 0.6307], ["C", "2i", 0.2095, 0.9658, 0.2716], ["C", "2i", 0.2254, 0.5756, 0.132], ["C", "2i", 0.2515, 0.2674, 0.4597], ["C", "2i", 0.2609, 0.8254, 0.3504], ["C", "2i", 0.3669, 0.0548, 0.1759], ["H", "2i", 0.0311, 0.8651, 0.7814], ["H", "2i", 0.0991, 0.1493, 0.9803], ["H", "2i", 0.1483, 0.6388, 0.5012], ["H", "2i", 0.2943, 0.4689, 0.1816], ["H", "2i", 0.3045, 0.003, 0.6231], ["H", "2i", 0.3477, 0.9374, 0.8959], ["H", "2i", 0.4189, 0.7773, 0.3415], ["H", "2i", 0.4909, 0.6985, 0.0254], ["O", "2i", 0.3211, 0.1787, 0.1074], ["O", "2i", 0.4448, 0.0098, 0.8282], ["N", "2i", 0.2193, 0.8126, 0.0018], ["N", "2i", 0.3367, 0.6912, 0.0537], ["N", "2i", 0.3819, 0.3278, 0.3856], ["I", "2i", 0.233, 0.4933, 0.7688]], "relaxed_in": "r²SCAN+rVV10", "before_relaxation": {"source": "a measured one from the Crystallography Open Database", "space_group": "P-1", "cell": {"a": 6.777, "b": 8.005, "c": 11.181, "alpha": 83.31, "beta": 77.75, "gamma": 85.86}, "sites": [["C", "2i", 0.0096, 0.0265, 0.281], ["C", "2i", 0.0189, 0.6246, 0.132], ["C", "2i", 0.025, 0.7702, 0.0488], ["C", "2i", 0.0902, 0.1889, 0.5533], ["C", "2i", 0.1107, 0.7512, 0.4375], ["C", "2i", 0.1413, 0.0515, 0.6318], ["C", "2i", 0.2108, 0.9682, 0.2713], ["C", "2i", 0.2192, 0.5762, 0.1329], ["C", "2i", 0.2491, 0.2684, 0.4614], ["C", "2i", 0.2612, 0.8304, 0.3497], ["C", "2i", 0.3678, 0.0575, 0.176], ["H", "2i", 0.0239, 0.8797, 0.7725], ["H", "2i", 0.0907, 0.1675, 0.971], ["H", "2i", 0.1441, 0.6571, 0.4909], ["H", "2i", 0.2676, 0.4816, 0.18], ["H", "2i", 0.2783, 0.012, 0.6254], ["H", "2i", 0.351, 0.939, 0.886], ["H", "2i", 0.3983, 0.7908, 0.3429], ["H", "2i", 0.45, 0.693, 0.031], ["O", "2i", 0.3244, 0.178, 0.1073], ["O", "2i", 0.4455, 0.0049, 0.8268], ["N", "2i", 0.2155, 0.8091, 0.0011], ["N", "2i", 0.3309, 0.6892, 0.0542], ["N", "2i", 0.3736, 0.3293, 0.3897], ["I", "2i", 0.2354, 0.4925, 0.7675]]}}, "values": {"formation_energy_eV_per_atom": -0.094, "energy_above_hull_meV_per_atom": 301, "cohesive_energy_eV_per_atom": 5.1, "band_gap_eV": 2.7, "gap_is_direct": false, "least_direct_gap_eV": 2.72, "density_g_per_cm3": 2.01, "volume_Å3_per_atom": 11.26, "magnetic_order": "none", "formation_energy_with_spin_orbit_eV_per_atom": -0.093, "band_gap_with_spin_orbit_eV": 2.65, "least_direct_gap_with_spin_orbit_eV": 2.67, "covalent_groups_of_non_metals_per_formula_unit": {"C8H5NO2": 1, "C3H3IN2": 1}, "dimensions_of_bonding": 0, "is_polar": false, "nearest_neighbours_Å": {"H–N": 1.02, "H–O": 1.03, "C–H": 1.08, "C–N": 1.16, "C–O": 1.23, "C–C": 1.38, "C–I": 2.07}, "neighbours": {"C1, C5, C6 and C10": "1 H at 1.08 Å and 2 C at 1.38 to 1.40 Å (C–C–C 119 to 120°)", "C2": "2 C at 1.39 and 1.40 Å (106° apart) and 1 I at 2.07 Å", "C3 and C8": "1 H at 1.08 Å, 1 N at 1.33 to 1.34 Å and 1 C at 1.39 to 1.40 Å (N–C–C 106 to 110°)", "C4 and C7": "3 C at 1.40 to 1.49 Å", "C9": "1 N at 1.16 Å and 1 C at 1.42 Å (N–C–C 179°)", "C11": "2 O at 1.23 and 1.32 Å (124° apart) and 1 C at 1.49 Å", "H1, H2, H3, H4, H5 and H7": "1 C at 1.08 Å", "H6": "1 O at 1.03 Å, facing 1 N at 1.59 Å (O–H···N 174°)", "H8": "1 N at 1.02 Å, facing 1 O at 1.94 Å (N–H···O 137°)", "O1": "1 C at 1.23 Å", "O2": "1 H at 1.03 Å and 1 C at 1.32 Å", "N1": "1 C at 1.33 Å and 1 N at 1.34 Å (C–N–N 106°)", "N2": "1 H at 1.02 Å, 1 C at 1.34 Å and 1 N at 1.34 Å (C–N–N 112°)", "N3": "1 C at 1.16 Å", "I": "1 C at 2.07 Å"}, "lowest_mixture_of_other_formulas": [{"formula": "C", "share_of_atoms": 0.41}, {"formula": "NH4I", "space_group": "P4/nmm", "share_of_atoms": 0.24, "formation_energy_eV_per_atom": -0.499, "structure_is_from": "the Materials Project"}, {"formula": "NH4HCO3", "space_group": "Pccn", "share_of_atoms": 0.2, "formation_energy_eV_per_atom": -0.965, "structure_is_from": "the Materials Project"}, {"formula": "NH4CH2O2N", "space_group": "Ibam", "share_of_atoms": 0.11, "formation_energy_eV_per_atom": -0.731, "structure_is_from": "the Materials Project"}, {"formula": "N2", "space_group": "P4_2/mnm", "share_of_atoms": 0.04, "formation_energy_eV_per_atom": -0.047, "structure_is_from": "the Materials Project"}], "energy_above_that_mixture_meV_per_atom": 301}, "measured": ["Measured at 120 K: a = 6.777 Å, b = 8.005 Å, c = 11.181 Å, α = 83.31°, β = 77.75° and γ = 85.86° (Crystal Growth & Design, 2012; COD 4507106). The relaxed volume is 4.3% smaller. In the measured cell, the relaxed fractional coordinates put every atom but H within 0.07 Å of its measured place, and every H within 0.28 Å. A measured place of H is often rough, above all where it was found with X-rays, which hardly see H and put it too near the atom that it is bonded to. One C atom's nearest N in the measured crystal lies at 1.13 Å, and in the relaxed one those two lie 1.16 Å apart. Either the calculation or the measurement may be at fault, since published coordinates are often much less sure than the cell."], "notes_on_the_results": {"notes": ["DFT reaches this structure both by itself and after a learned potential has taken the relaxation's first steps. No distortion of lower symmetry was looked for, except any that an order of spins or orbitals brings, so the crystal may be unstable against one.", "The strongest bonds, judged by their lengths, form separate C₈H₅O₂N and C₃H₃N₂I groups, and the shortest contact between those is H–N at 1.59 Å. Between atoms other than H it is O–N at 2.62 Å.", "No moments survive from a start with parallel spins.", "The band gap is indirect, from a point near k = (0.32, 0.33, 0.12) to a point near k = (0.37, −0.19, 0.34). The least direct gap lies at a point near k = (0.42, −0.15, 0.45). Here k is in the reciprocal axes of the conventional cell."]}, "run_times": {"relaxation_and_ground_state": ["The learned potential PET-MAD, first guess at the structure, which DFT may not use (50 atoms): 31 s on 4 vCPUs (Intel Xeon).", "r²SCAN+rVV10 single point, 3 runs (50 atoms): from 10 s (12 k-points) to 22 s (18 k-points, spin-polarised) on 16 vCPUs (Intel Xeon), summing to 51 s.", "r²SCAN+rVV10 relaxation, 4 runs (50 atoms): from 9 s (18 k-points, 2 steps) to 35 s (18 k-points, 17 steps) on 16 vCPUs (AMD EPYC), summing to 79 s.", "r²SCAN+rVV10 single point with band energies, 3 runs (50 atoms, 18 k-points): from 16 s (bands at 30 k-points) to 18 s (bands at 74 k-points) on 16 vCPUs, summing to 51 s.", "r²SCAN+rVV10+SOC single point with band energies (50 atoms, 12 k-points, bands at 16 k-points): 15 s on 16 vCPUs (AMD EPYC).", "Together these used 54 vCPU-minutes."]}}